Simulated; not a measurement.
{"formula": "Y6SbTe3Se2", "space_group": "C2/m", "property": "orbital make-up of the electronic states", "method": {"name": "r²SCAN+rVV10, with Löwdin's projections of the states", "program": "our DFT code", "known_error": "In our tests on 61 crystals, our DFT code and VASP agreed within 0.05 eV on a centre and 1 point on a share nine times in ten, but another choice of orbitals often changes a share by 10 to 60% of itself, and typically moves a centre by 0.1 eV, or by 0.3 for an early metal's d and 0.7 for a metal's p."}, "notes": ["Our DFT code projects the states on free atoms' orbitals, made orthogonal by Löwdin's method, and our own script averages over energy, so counts and shares are approximate.", "A shell's centre is the mean energy of the middle 80% of its filled states, over all its element's atoms, and its marks are the means around their 10% and 90% points. Its count includes its share of the bonds, so a formally empty shell has one too.", "Energies are from the Fermi level, and states are counted down to −17 eV. A shell may have gaps between its marks, so its centre is a mean and needn't be a level. Weight in a distant band can pull a mark far out, and the centre too.", "Densities of states are of both spins, and are converged to about 5%, except beside narrow peaks and in dips. Those at the Fermi level are averaged over about 0.1 eV, so beside a steep edge they take in its tail.", "The rest of the states lies in shells that aren't named, such as most elements' outer s, or in no orbital, as between the atoms. Most metals' empty p shells aren't projected on, so their neighbours' counts and shares take in part of that weight.", "The d shell of Y is wide enough to take in part of the neighbours' states, so its weight in the filled states and at the Fermi level can be too high.", "These states are calculated without spin–orbit coupling, which would split Sb 5p, Se 4p and Te 5p."], "structure": {"cell": {"a": 7.333, "b": 12.699, "c": 7.449, "beta": 109.25}, "sites": [["Y", "4i", 0.2728, 0, 0.7788], ["Y", "8j", 0.2483, 0.1725, 0.2243], ["Sb", "2a", 0, 0, 0], ["Te", "2d", 0, 0.5, 0.5], ["Te", "4h", 0, 0.1627, 0.5], ["Se", "4g", 0, 0.3322, 0]], "relaxed_in": "r²SCAN+rVV10", "starting_structure": "a calculated one from the Alexandria database"}, "values": {"filled_shells": {"Y 4d": {"electrons_per_atom": 2.2, "centre_eV": null, "lower_mark_eV": null, "upper_mark_eV": -0.3}, "Sb 5s": {"electrons_per_atom": 1.5, "centre_eV": -10.24, "lower_mark_eV": -10.3, "upper_mark_eV": -9.4}, "Sb 5p": {"electrons_per_atom": 3.9, "centre_eV": -3.23, "lower_mark_eV": -4.9, "upper_mark_eV": -2.5}, "Te 5s": {"electrons_per_atom": 1.6, "centre_eV": -12.72, "lower_mark_eV": -13.0, "upper_mark_eV": -12.3}, "Te 5p": {"electrons_per_atom": 4.6, "centre_eV": -4.34, "lower_mark_eV": -5.7, "upper_mark_eV": -3.1}, "Se 4p": {"electrons_per_atom": 4.5, "centre_eV": -5.33, "lower_mark_eV": -6.1, "upper_mark_eV": -4.2}}, "states_at_the_fermi_level_per_eV_per_atom": 0.43, "mean_states_per_eV_per_atom_in_ranges_from_the_fermi_level": {"−1.5 to 0 eV": 0.27, "−0.3 to 0 eV": 0.41, "0 to 0.3 eV": 0.41, "0 to 1.5 eV": 0.7}, "shares_at_the_fermi_level_percent": {"Y 4d": 85, "Te 5p": 5, "Sb 5p": 2, "Se 4p": 1, "the rest": 7}, "states_at_the_fermi_level_per_eV_per_atom_of_its_element": {"Y 4d": 0.73, "Sb 5s": 0.007, "Sb 5p": 0.089, "Te 5s": 0.005, "Te 5p": 0.08, "Se 4p": 0.038}}, "ground_state": {"method": "r²SCAN+rVV10", "program": "our DFT code", "energy_above_hull_meV_per_atom": 37, "magnetic_order": "none"}, "notes_on_the_results": {"notes": ["Part of Y 4d lies far down, among the s bands, which pull its lower mark down to −9.2 eV, and can pull its centre too, which comes out at −3.40 eV, so neither is given as a value.", "Within 1.5 eV of the Fermi level the density of states, per eV and atom and averaged over about 0.1 eV, is highest (1.15) at the upper end of that range. Within 1.5 eV of the Fermi level it is lowest (0.073) at the lower end of that range."]}, "run_times": {"this_property": ["Our DFT code, r²SCAN+rVV10 single point with density of states (12 atoms, 180 k-points, 1,210-point k-mesh for the density of states): 72 s on 16 vCPUs (AMD EPYC)."]}}